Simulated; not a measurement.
{"title": "A matched pair for the selective deposition of W: WF₆, with no inhibitor, on oxidised Cu and on SiO₂", "precursor": "WF₆ [tungsten hexafluoride]", "co-reactant": "H₂ [hydrogen]", "series": ["Selective deposition: WF₆ [tungsten hexafluoride], with no inhibitor, on two surfaces. The first is each member in turn, and the second is amorphous SiO₂ with 4.1 OH per nm²", "Selective deposition: each precursor, with no inhibitor, on two surfaces. The first is Cu₂O(100) with 5.6 bridging OH per nm² (a model of copper's native oxide), and the second is amorphous SiO₂ with 4.1 OH per nm²"], "method": "Plane-wave PAW DFT, on periodic slabs. Learned potentials quenched any glass and proposed the poses and paths, and r²SCAN+rVV10 refined the lowest, so it gives the structures, bond lengths and charges. The other functionals' energies are single points on those structures, with hybrids only where the slab has a gap. A lower pose or path may exist, and only a few sorts of first reaction were searched.", "known_errors": "Such calculations failed our test of whether they predict a measured selectivity. A kinetic rule, which we fixed beforehand, turned their energies into a call of growth on one surface, on the other, or with no selectivity. It was right for 22 of 50 published cases (44%), where always saying “no selectivity” is right for 25. Of the 25 selective cases it got 6 and had 3 backwards, and it called 9 of the other 25 selective. Where all the functionals agreed it was right for 19 of 38. On 24 further cases it got 11, as does that same guess. This tests the slabs, the energies and that rule together, and says nothing of any one energy's accuracy. The simpler comparisons of rates that are given here weren't tested themselves, and neither they nor the methods' agreement should be read as a forecast of whether or where a film grows. Each surface is one small, ideal patch, which is taken to stay as it is. A rate is that of the most reactive site that was found, however scarce, so a face with few such sites can seem as reactive as one with many. Steps, grain boundaries, dirt, later reactions, the precursor's decomposition in the gas and the growth of nuclei are left out, so a ratio of first steps' rates isn't a film's selectivity. This method's transition states missed our check against measurements: r²SCAN+rVV10 put 18 of 19, mostly of small molecules on silicon and metals, lower against the gas than experiments do, and was off by 0.38 eV on average (76% of their mean size, or 3.7 decades in a rate at 250 °C), and rev-vdW-DF2 by 0.30 eV (59%). A second check judged r²SCAN+rVV10's mean errors by pass marks that we fixed beforehand. Its measurements are mostly of small molecules, and its desorptions mostly of weakly bound ones, near 200 K. The 55 free-energy barriers to desorption from metals were 22% off, mostly too high, which passes, but is no better than guessing one value for all (rev-vdW-DF2 was 30% off, mostly too low, and misses). Without Au and Ag r²SCAN+rVV10's error is 32%, which would miss. The 31 on bare oxides and graphite were 18% off, which passes (rev-vdW-DF2 was 29% off, and misses). The 20 prefactors of desorption were 1.5 decades off, mostly too high, which only just passes, but is no better than guessing one value for all. The 16 free-energy barriers to a first reaction on metals were 26% off, mostly too low, which misses (rev-vdW-DF2 was 26% off, mostly too low, and misses). The 14 free-energy barriers to a layer's decomposition on metals were 51% off, mostly too high, which misses, and is no better than guessing one value for all (rev-vdW-DF2 was 50% off, and misses). The worst was four times too high, in a perfect layer that left its fragments no free site, and 3 more layers gave no value. The 10 chances that a precursor reacts at a collision were 4.2 decades off, too high in 8, which misses, and is no better than guessing one value for all (rev-vdW-DF2 was 4.0 decades off, too high in 8, and misses). About half of those references are our estimates from the dose that saturates a face, whereas the calculation is for its best site. The 12 chances that H₂ or CH₄ reacts at a collision with a metal were 1.6 decades off, too high in 12, which passes (rev-vdW-DF2 was 1.0 decades off, too high in 10, and passes). The 43 full layers' densities were 27% off, which misses. On metals the outcome was right for 42 of 43 molecules that react on heating, and 18 of 27 that leave whole, which misses. Another 5 of its slowest cases hadn't ended. No rate was checked for a precursor of Mo, Ru or Hf, on a native oxide, or for any precursor on a layer. The SiO₂ slab isn't in its lowest form. The values here count from the slab as it was prepared, unless they say otherwise.", "definitions": "Energies are electronic ones, in eV, with no zero-point term. A binding energy, a top and a reaction energy count from the surface and the molecule apart, and are negative where they lie lower. A reaction's top is its highest saddle, or what stands in for one, and its products may lie higher still. Its barrier is that top above the whole molecule's bound state, as it's given. No barrier was searched between that state and the gas or a path's start, so the desorption barrier is taken as the binding's size. A reaction's values are those of the site where its path was followed, and its product may lie lower at another. A table of the fastest reaction's rates takes each method's own fastest at each temperature. A star marks what is bound to the surface, and ·H a molecule or ligand that has taken up a hydrogen.", "rates": {"about": "Rates are by transition-state theory, from each named method's energies on r²SCAN+rVV10's structures, with a value for each temperature. The spread is the range of the methods' logarithms. rev-vdW-DF2 and optB88-vdW are close kin, so their agreement shows little. Gases are ideal, with their translation, rigid rotation, symmetry number and spin. Calculated vibrations are r²SCAN+rVV10's harmonic ones, of the whole molecule and of the surface's light atoms that it engages. A small imaginary one counts as real, and any under 50 cm⁻¹ is raised to that. Estimated vibrations come from a rule of ours, which turns a gas's rigid motions into soft vibrations and is fitted to calculated ones, so their prefactors are only typical ones. On 919 calculated states, most of them outside that fit, it misses the free energy's thermal part by 12% on average (about 13-fold in a rate at 280 °C), and by far more with bulky ligands, so it's shifted to match a like calculated state where there is one. Every site is taken to cover 0.2 nm², to match the calculated one, to ignore its neighbours and to trap each molecule that strikes it while it's empty. Desorption follows from that by detailed balance. “At once” marks a constant over kT/h, about 10¹³ s⁻¹, where this theory fails and no spread is given. A reaction's rate is how fast an unreacted site is converted for good, if that were its only reaction. A product can fall back until its by-product leaves, or until a further step uses it up, which is assumed to take a second. Only the time that a site spends unreacted is counted, so a rate can exceed that step's. The rate includes the wait for a molecule, so it can't exceed the collisions, and methods that all reach that limit may still differ on the barrier. Tunnelling, other conformers and a weakly bound molecule's free gliding are left out, so the spread isn't the whole error. These are single steps on an ideal face, and not rates of growth.", "celsius": [250, 400, 550], "pressures_Pa": {"precursor": 10, "co-reactant": 100}}, "surfaces": {"oxidised Cu": {"is": "Cu₂O(100) with 5.6 bridging OH per nm² (a model of copper's native oxide)", "note": "A real native oxide is disordered, can have Cu(II) at its top, and has the metal beneath it. This slab has none of those, and no Cu that lacks a bond.", "slab's_band_edges_from_the_vacuum_eV": {"r²SCAN+rVV10": {"highest_filled": -4.15, "lowest_empty": -3.0}, "HSE06-D3(BJ)": {"highest_filled": -4.9, "lowest_empty": -2.5}}}, "SiO₂": {"is": "amorphous SiO₂ with 4.1 OH per nm²", "note": "This is one patch of 1.5 nm² of one glass, whose sites differ from each other and from other patches'. It has strained small rings, and hollows about 5 Å deep.", "slab's_band_edges_from_the_vacuum_eV": {"r²SCAN+rVV10": {"highest_filled": -8.15, "lowest_empty": -1.93}, "HSE06-D3(BJ)": {"highest_filled": -9.09, "lowest_empty": -1.75}}}}, "precursor_on_the_clean_surfaces": {"oxidised Cu": {"cell": "1.43 nm², 120 atoms before the gas, 1×1 k-points and 570 eV", "whole_molecule": {"held_by": "1 bond between its W and the face's O and 2 hydrogen bonds between its F and the face's H", "shortest_distances_Å": {"its W to the face's O": 2.22, "its F to the face's H": 2.04}, "its_most_stretched_bond": "W–F, by 3%", "bader_charge_of_the_bound_molecule_e": -0.35, "binding_energy_eV": {"r²SCAN+rVV10": -0.84, "rev-vdW-DF2": -0.45, "optB88-vdW": -0.63, "HSE06-D3(BJ)": -0.69, "spread": "0.39 eV (46%)"}, "vibrations": "calculated", "desorption": {"log10_prefactor_per_second_at_400_C": 16.7, "log10_rate_constant_per_second": {"r²SCAN+rVV10": [10.0, 11.5, 12.5], "rev-vdW-DF2": ["at once", "at once", "at once"], "optB88-vdW": [12.0, 13.1, "at once"], "HSE06-D3(BJ)": [11.5, 12.7, "at once"]}}}, "fastest_reaction_by_r²SCAN+rVV10_at_400_C": {"equation": "O–H* + WF₆ → O–WF₅* + HF", "sort": "exchange of its F with the face's O–H", "lengths_at_its_top_Å": {"O–H, parting": 1.23, "H–F, forming": 1.13, "W–O, forming": 1.99}, "barrier_eV": {"r²SCAN+rVV10": 0.63, "rev-vdW-DF2": 0.59, "optB88-vdW": 0.63, "HSE06-D3(BJ)": 0.77, "spread": "0.18 eV (29%)"}, "top_eV": {"r²SCAN+rVV10": -0.2, "rev-vdW-DF2": 0.13, "optB88-vdW": 0.0, "HSE06-D3(BJ)": 0.08, "spread": "0.33 eV (165%)"}, "reaction_energy_with_the_by_product_in_the_gas_eV": {"r²SCAN+rVV10": -0.84, "rev-vdW-DF2": -0.68, "optB88-vdW": -0.8, "HSE06-D3(BJ)": -0.92, "spread": "0.24 eV (29%)"}, "desorption_barrier_of_the_by_product_eV": {"r²SCAN+rVV10": 0.68, "rev-vdW-DF2": 0.52, "optB88-vdW": 0.56, "HSE06-D3(BJ)": 0.55, "spread": "0.16 eV (24%)"}, "vibrations": "calculated", "log10_prefactor_per_second_at_400_C": 12.9}, "log10_rate_of_the_fastest_reaction_per_site_per_second": {"r²SCAN+rVV10": [2.0, 1.6], "rev-vdW-DF2": [-1.0, -0.8], "optB88-vdW": [0.1, 0.0, 0.1], "HSE06-D3(BJ)": [-0.7, -0.6, -0.4]}, "other_reactions": [{"equation": "WF₆ → WF₅* + F*, with one of the face's OH pulled off it and onto the W, so that the unit has no bond to the face", "doubts": ["Its top is the highest structure on the lowest way through all that DFT's search calculated, and may be no true saddle.", "Some of these results are doubtful; see the notes after them."], "r²SCAN+rVV10": {"reaction_energy_eV": -0.88}, "notes_on_the_results": {"doubts": ["At 400 °C its product mostly falls back.", "A stretch of that way, between two like minima, has no located saddle, and a higher one may lie there.", "Its product is a neutral WHOF₅ with no bond to the face, which could desorb. That wasn't calculated, so its rate isn't that of anything's staying, and leaves out any escape before that product falls back."]}}]}, "SiO₂": {"cell": "1.45 nm², 101 atoms before the gas, 1×1 k-points and 570 eV", "whole_molecule": {"held_by": "1 hydrogen bond between its F and the face's H", "shortest_distances_Å": {"its F to the face's H": 2.2}, "bader_charge_of_the_bound_molecule_e": -0.03, "binding_energy_eV": {"r²SCAN+rVV10": -0.57, "rev-vdW-DF2": -0.43, "optB88-vdW": -0.65, "HSE06-D3(BJ)": -0.63, "ωB97M-V": -0.55, "spread": "0.22 eV (39%)"}, "vibrations": "calculated", "desorption": {"log10_prefactor_per_second_at_400_C": 15.4, "log10_rate_constant_per_second": {"r²SCAN+rVV10": [11.3, 12.2, 12.8], "rev-vdW-DF2": [12.6, "at once", "at once"], "optB88-vdW": [10.4, 11.6, 12.2], "HSE06-D3(BJ)": [10.6, 11.7, 12.4], "ωB97M-V": [11.5, 12.4, 12.9], "spread": [2.2, null, null]}}}, "fastest_reaction_by_r²SCAN+rVV10_at_400_C": {"equation": "O–H* + WF₆ → O–WF₅* + HF", "sort": "exchange of its F with the face's O–H", "lengths_at_its_top_Å": {"O–H, parting": 1.03, "H–F, forming": 1.39, "W–O, forming": 2.04}, "barrier_eV": {"r²SCAN+rVV10": 0.52, "rev-vdW-DF2": 0.63, "optB88-vdW": 0.76, "HSE06-D3(BJ)": 0.72, "ωB97M-V": 0.64, "spread": "0.24 eV (46%)"}, "top_eV": {"r²SCAN+rVV10": -0.05, "rev-vdW-DF2": 0.2, "optB88-vdW": 0.11, "HSE06-D3(BJ)": 0.09, "ωB97M-V": 0.09, "spread": "0.25 eV"}, "reaction_energy_with_the_by_product_in_the_gas_eV": {"r²SCAN+rVV10": 0.13, "rev-vdW-DF2": 0.19, "optB88-vdW": 0.09, "HSE06-D3(BJ)": 0.04, "ωB97M-V": 0.08, "spread": "0.15 eV (115%)"}, "the_same_with_the_product_settled_to_a_lower_form_which_the_rates_do_not_use_eV": {"r²SCAN+rVV10": 0.02, "rev-vdW-DF2": 0.12, "optB88-vdW": 0.0, "HSE06-D3(BJ)": -0.03, "ωB97M-V": -0.05, "spread": "0.17 eV"}, "desorption_barrier_of_the_by_product_eV": {"r²SCAN+rVV10": 0.49, "rev-vdW-DF2": 0.43, "optB88-vdW": 0.45, "HSE06-D3(BJ)": 0.42, "ωB97M-V": 0.4, "spread": "0.09 eV (18%)"}, "vibrations": "calculated", "log10_prefactor_per_second_at_400_C": 10.5}, "log10_rate_of_the_fastest_reaction_per_site_per_second": {"r²SCAN+rVV10": [-0.7, -0.8, -0.8], "rev-vdW-DF2": [-3.1, -2.6, -2.3], "optB88-vdW": [-2.2, -1.9, -1.8], "HSE06-D3(BJ)": [-2.0, -1.8, -1.7], "ωB97M-V": [-2.1, -1.9, -1.7], "spread": [2.4, 1.8, 1.5]}, "other_reactions": [{"equation": "WF₆ → WF₅* + F*, opening one of the face's Si–O bonds", "r²SCAN+rVV10": {"top_eV": 0.28, "reaction_energy_eV": -1.06}, "notes_on_the_results": {"doubts": ["At 400 °C its product mostly falls back."]}}]}}, "co_reactant_on_the_clean_surface": {"oxidised Cu": {"cell": "1.43 nm², 120 atoms before the gas, 1×1 k-points and 540 eV", "whole_molecule": {"held_by": "no bond or hydrogen bond, going by distances", "shortest_distances_Å": {"its H to the face's Cu": 3.04}, "bader_charge_of_the_bound_molecule_e": -0.01, "binding_energy_eV": {"r²SCAN+rVV10": -0.09, "rev-vdW-DF2": -0.07, "optB88-vdW": -0.09, "HSE06-D3(BJ)": -0.1, "spread": "0.03 eV"}, "vibrations": "calculated", "desorption": {"log10_prefactor_per_second_at_400_C": 12.0, "log10_rate_constant_per_second": {"r²SCAN+rVV10": [12.3, 12.2, 12.2], "rev-vdW-DF2": [12.4, 12.4, 12.3], "optB88-vdW": [12.2, 12.2, 12.2], "HSE06-D3(BJ)": [12.1, 12.1, 12.1], "spread": [0.3, 0.3, 0.2]}}}, "fastest_reaction_by_r²SCAN+rVV10_at_400_C": {"equation": "OH* + H₂ → H* + H₂O", "sort": "condensation of its H–H with the face's O–H group", "lengths_at_its_top_Å": {"H–H, parting": 0.88, "H–O, forming": 1.52, "Cu–H, forming": 1.6}, "barrier_eV": {"r²SCAN+rVV10": 1.02, "rev-vdW-DF2": 1.06, "optB88-vdW": 1.12, "HSE06-D3(BJ)": 1.07, "spread": "0.10 eV (10%)"}, "reaction_energy_with_the_by_product_in_the_gas_eV": {"r²SCAN+rVV10": 0.1, "rev-vdW-DF2": 0.08, "optB88-vdW": 0.18, "HSE06-D3(BJ)": 0.02, "spread": "0.16 eV (160%)"}, "desorption_barrier_of_the_by_product_eV": "The products lie under 0.1 eV higher apart than where the path ended, which may be a strained state.", "vibrations": "calculated", "log10_prefactor_per_second_at_400_C": 10.4}, "log10_rate_of_the_fastest_reaction_per_site_per_second": {"r²SCAN+rVV10": [-5.2, -3.1, -1.7], "rev-vdW-DF2": [-5.8, -3.5, -2.1], "optB88-vdW": [-6.1, -3.8, -2.3], "HSE06-D3(BJ)": [-5.5, -3.3, -2.0], "spread": [0.9, 0.7, 0.6]}, "other_reactions": [{"equation": "H₂ → H* + H*", "doubts": ["Some of these results are doubtful; see the notes after them."], "notes_on_the_results": {"doubts": ["At 400 °C its product mostly falls back.", "A stretch of its way has no located saddle, and a higher one may lie there.", "A path with a saddle 0.29 eV lower was passed over, for its poorer product or its other stages."]}}]}}, "co_reactant_on_what_the_precursor_leaves_at_250_C": {"oxidised Cu": {"the_fragment": "It's the product of O–H* + WF₆ → O–WF₅* + HF. The fragment is taken as given. By r²SCAN+rVV10 at 250 °C and 10 Pa it forms at 10^2.0 s⁻¹ for each site. An atom that is called the face's may be the fragment's.", "cell": "1.43 nm², 125 atoms before the gas, 1×1 k-points and 570 eV", "whole_molecule": {"held_by": "no bond or hydrogen bond, going by distances", "shortest_distances_Å": {"its H to the face's O": 2.56}, "bader_charge_of_the_bound_molecule_e": 0.0, "binding_energy_eV": {"r²SCAN+rVV10": -0.1, "rev-vdW-DF2": -0.07, "optB88-vdW": -0.1, "HSE06-D3(BJ)": -0.11, "spread": "0.04 eV (40%)"}, "vibrations": "calculated", "desorption": {"log10_prefactor_per_second_at_400_C": 12.7, "log10_rate_constant_per_second": {"r²SCAN+rVV10": [12.9, 12.9, 12.8], "rev-vdW-DF2": ["at once", 13.1, 13.0], "optB88-vdW": [12.9, 12.9, 12.9], "HSE06-D3(BJ)": [12.7, 12.8, 12.8], "spread": [null, 0.3, 0.2]}}}, "fastest_reaction_by_r²SCAN+rVV10_at_400_C": {"equation": "WF₅* + H₂ → WHF₄* + HF", "sort": "transfer of its hydrogen to the fragment's F", "lengths_at_its_top_Å": {"H–H, parting": 1.06, "H–F, forming": 1.1, "W–H, forming": 1.84}, "barrier_eV": {"r²SCAN+rVV10": 1.56, "rev-vdW-DF2": 1.59, "optB88-vdW": 1.66, "HSE06-D3(BJ)": 1.6, "spread": "0.10 eV (6%)"}, "top_eV": {"r²SCAN+rVV10": 1.46, "rev-vdW-DF2": 1.51, "optB88-vdW": 1.56, "HSE06-D3(BJ)": 1.49, "spread": "0.10 eV (7%)"}, "reaction_energy_with_the_by_product_in_the_gas_eV": {"r²SCAN+rVV10": 1.67, "rev-vdW-DF2": 1.63, "optB88-vdW": 1.7, "HSE06-D3(BJ)": 1.47, "spread": "0.23 eV (14%)"}, "desorption_barrier_of_the_by_product_eV": {"r²SCAN+rVV10": 0.54, "rev-vdW-DF2": 0.42, "optB88-vdW": 0.48, "HSE06-D3(BJ)": 0.13, "spread": "0.41 eV (76%)"}, "vibrations": "calculated", "log10_prefactor_per_second_at_400_C": 10.0}, "log10_rate_of_the_fastest_reaction_per_site_per_second": {"r²SCAN+rVV10": [-11.5, -8.2, -6.1], "rev-vdW-DF2": [-11.9, -8.6, -6.4], "optB88-vdW": [-12.4, -8.9, -6.7], "HSE06-D3(BJ)": [-11.7, -8.4, -6.3], "spread": [0.9, 0.7, 0.6]}}, "SiO₂": {"the_fragment": "It's the product of O–H* + WF₆ → O–WF₅* + HF. The fragment is taken as given. By r²SCAN+rVV10 at 250 °C and 10 Pa it forms at 10^-0.7 s⁻¹ for each site. An atom that is called the face's may be the fragment's.", "cell": "1.45 nm², 106 atoms before the gas, 1×1 k-points and 570 eV", "whole_molecule": {"held_by": "no bond or hydrogen bond, going by distances", "shortest_distances_Å": {"its H to the face's O": 2.67}, "bader_charge_of_the_bound_molecule_e": 0.0, "binding_energy_eV": {"r²SCAN+rVV10": -0.09, "rev-vdW-DF2": -0.1, "optB88-vdW": -0.14, "HSE06-D3(BJ)": -0.12, "ωB97M-V": -0.11, "spread": "0.05 eV"}, "vibrations": "calculated", "desorption": {"log10_prefactor_per_second_at_400_C": 12.4, "log10_rate_constant_per_second": {"r²SCAN+rVV10": [12.6, 12.6, 12.5], "rev-vdW-DF2": [12.5, 12.5, 12.5], "optB88-vdW": [12.1, 12.2, 12.2], "HSE06-D3(BJ)": [12.3, 12.4, 12.4], "ωB97M-V": [12.4, 12.4, 12.4], "spread": [0.5, 0.4, 0.3]}}}, "fastest_reaction_by_r²SCAN+rVV10_at_400_C": {"equation": "WF₅* + H₂ → WHF₄* + HF", "sort": "transfer of its hydrogen to the fragment's F", "lengths_at_its_top_Å": {"H–H, parting": 1.02, "H–F, forming": 1.14, "W–H, forming": 1.86}, "barrier_eV": {"r²SCAN+rVV10": 1.64, "rev-vdW-DF2": 1.7, "optB88-vdW": 1.8, "HSE06-D3(BJ)": 1.7, "ωB97M-V": 1.76, "spread": "0.16 eV (10%)"}, "top_eV": {"r²SCAN+rVV10": 1.55, "rev-vdW-DF2": 1.6, "optB88-vdW": 1.65, "HSE06-D3(BJ)": 1.58, "ωB97M-V": 1.66, "spread": "0.11 eV (7%)"}, "reaction_energy_with_the_by_product_in_the_gas_eV": {"r²SCAN+rVV10": 1.51, "rev-vdW-DF2": 1.49, "optB88-vdW": 1.54, "HSE06-D3(BJ)": 1.25, "ωB97M-V": 1.25, "spread": "0.29 eV (19%)"}, "the_same_with_the_product_settled_to_a_lower_form_which_the_rates_do_not_use_eV": {"r²SCAN+rVV10": 1.37, "rev-vdW-DF2": 1.41, "optB88-vdW": 1.46, "HSE06-D3(BJ)": 1.16, "ωB97M-V": 1.11, "spread": "0.35 eV (26%)"}, "desorption_barrier_of_the_by_product_eV": {"r²SCAN+rVV10": 0.33, "rev-vdW-DF2": 0.25, "optB88-vdW": 0.26, "HSE06-D3(BJ)": 0.2, "ωB97M-V": 0.22, "spread": "0.13 eV (39%)"}, "vibrations": "calculated", "log10_prefactor_per_second_at_400_C": 9.7}, "log10_rate_of_the_fastest_reaction_per_site_per_second": {"r²SCAN+rVV10": [-12.3, -8.8, -6.6], "rev-vdW-DF2": [-12.8, -9.2, -6.9], "optB88-vdW": [-13.3, -9.6, -7.2], "HSE06-D3(BJ)": [-12.6, -9.0, -6.8], "ωB97M-V": [-13.3, -9.6, -7.3], "spread": [1.0, 0.8, 0.7]}}}, "comparison": {"about": "These are calculated steps on ideal slabs, and no forecast of whether or where a film grows, even where the methods agree. A rule that we built on such steps called 22 of 50 published cases of selective deposition rightly (44%), where always saying “no selectivity” gets 25. What follows comes from the same states as the rates above. The precursor's uptake is how often an empty site gains it for at least a second. Where the bound molecule stays that long, every collision is assumed to count, less any that a calculated saddle before that state turns back. Otherwise it's the collisions times the chance of its likeliest reaction that leaves its central atom there. It has a range where a product can fall back or carry that atom off, or where the whole molecule, if it ignored its neighbours, would fill most sites but leaves within a second, as the further step that uses that state up takes a second or no time. Where r²SCAN+rVV10 has a by-product leave within that second, its calculated exit is the further step, and gives no range.", "log10_of_the_precursor's_uptake_on_oxidised Cu_over_that_on_SiO₂": {"r²SCAN+rVV10": [2.7, 2.1], "rev-vdW-DF2": ["1.8 to 3.4", "1.7 to 2.9", 1.6], "optB88-vdW": ["2.2 to 4.1", "2.0 to 3.4", "1.8 to 2.9"], "HSE06-D3(BJ)": ["1.3 to 5.3", "1.2 to 4.4", "1.2 to 3.8"]}, "at_400_C": "By r²SCAN+rVV10, on oxidised Cu the precursor is taken up by reacting (O–H* + WF₆ → O–WF₅* + HF), at about 10^2 s⁻¹. On SiO₂ the precursor is taken up by reacting (O–H* + WF₆ → O–WF₅* + HF), at about 10^-1 s⁻¹. Its calculated uptake is at least tenfold faster on oxidised Cu by all 4 methods."}, "run_times": {"about": "Measured hours of all the calculations that this pair draws on, most of which other records share. A card is a GPU.", "programs": ["dft", "dft", "PET-MAD-S 1.6.0", "simple-dftd3 1.7"], "r²SCAN+rVV10": {"core_hours": 441.71}, "rev-vdW-DF2": {"core_hours": 19.6}, "optB88-vdW": {"core_hours": 23.88}, "HSE06-D3(BJ)": {"core_hours": 132.66, "card_hours": 0.11}, "ωB97M-V": {"core_hours": 41.17, "card_hours": 0.03}, "searches, and other runs": {"core_hours": 180.1, "card_hours": 0.17}}}